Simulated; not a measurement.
{"film": "amorphous In–Ga oxide (In:Ga = 3:1)", "defect": "an oxygen vacancy", "method": "Plane-wave PAW DFT in VASP 6.6.1, with the potentials In_d, Ga_d_GW, Zn, O and H, at 450 eV, in a periodic amorphous cell of about 72 metal atoms, made self-consistent at the one k-point (¼, ¼, ¼). Each run begins with a rough one in PBEsol, which in a charged cell gives a BRMIX warning, as it starts from neutral atoms. Every run is a single point at a structure that r²SCAN relaxed in our DFT code, in a cell that a learned potential had quenched. A defect's structure is a minimum from a search about one site. It needn't be the lowest there, nor its charge the stable one. The cell has one defect for about 100 O, and a uniform background cancels any charge. Its O are matched to the perfect film's by the least movement, which also names any vacant site, and a distance from the defect is from the nearest of that site and its H. r²SCAN and LAK are meta-GGAs, and HSE06 is a screened hybrid. A shift is a core electron's binding energy, as XPS sees it, less its element's mean in the perfect cell. An initial-state shift has no hole, and is that of the depth of r²SCAN's 1s level, for the metals too. A shift with the hole comes from the cost in total energy of taking an electron from one atom's O 1s, In 3d, Ga 2p or Zn 2p shell and out of the cell, while the valence electrons relax, without spin, and the atoms and the other core electrons are held. That cost less the 1s level's depth is set against its mean over eight O, or two atoms of that metal, drawn at random from the perfect cell, and the difference is added to the initial-state shift. A defect's cell is aligned with the perfect one on the levels of the half of the atoms that lie furthest from the defect. The atoms described are any hydroxyl's O, the nearest metal to any H on metal and, where electrons are trapped, the nearby metal or pair of metals whose spheres gain most s electrons in r²SCAN. Beside an H, those must also match the metals that hold the electrons in our DFT code. If that leaves no O or no metal, the most changed one is added, which is that within 4 Å whose 1s level the defect moves most, up or down. In, Ga and Zn count as bonded to O within 2.65, 2.35 and 2.5 Å, and to H within 2.45, 2.2 and 2.25, and H to O within 1.3.", "film's_making": "The film is modelled by 8 cubic, periodic and stoichiometric cells of 180 atoms, with no surface and no hydrogen of their own. A learned potential cooled each from a melt, at 10 K/ps from 1,900 to 700 K, at no pressure. r²SCAN relaxed the cells to zero pressure, though a cube keeps a shear stress of about 1 GPa, and aged them: it put a vacancy (neutral, and +2) or a proton at each O, or a hydride beside each metal atom, relaxed, undid that and relaxed again, and kept any form that was over 0.04 eV lower with no O–O or metal–metal bond. A wider search can still find lower ones. A sputtered or ALD film isn't made so, and its structure may differ.", "known_errors": "An initial-state shift can have the wrong sign beside a defect: in our first 450 or so defects, r²SCAN's hole added 0.4 to 1.0 eV at a hydroxyl, and took 0.3 to 1.0 eV from a metal with trapped electrons, 0.2 ± 0.1 from a hydride's metal and 0.1 ± 0.2 from an O beside a vacancy. Beside a charged defect that was alone, with no free carriers, the shifts would be roughly 0.2 eV higher for each positive charge and lower for each negative one, which can be 100% of them, and that isn't added. The few drawn atoms leave the zero of the shifts with a hole unsure by about 0.04 eV, or 8% of a shift of 0.5 eV. In five defects' cells, a cutoff of 600 eV or four k-points moved r²SCAN's shifts by at most 0.01 eV, or 2% of their mean size. Between gases, such shifts were within about 5% of those of PySCF with all electrons, though each metal had only two or three gases. No larger cell was tried, and no second code has repeated a film.", "lab_check": "Against hydroxyls' measured O 1s shifts in eight crystalline hydroxides and oxyhydroxides, r²SCAN's were 14% (0.16 eV) off on average, mostly too small, which passes our bar of 25%. LAK's and HSE06's were 12% off. In amorphous InGaZnO₄, ZnGa₂O₄ and ZnAl₂O₄, seven separations of O 1s from a metal's line, less the same in that metal's own oxide, were 92% (0.23 eV) off in r²SCAN, which misses that bar, though the sources themselves scatter by 0.1 to 0.3 eV. The shifts of metal–metal bonds in GaSe and InSe had the right sign and were 33% too small, but are too few for a test. No shift at a vacancy or a hydride was checked.", "series": "XPS shifts: oxygen vacancies in amorphous In–Ga oxide (In:Ga = 3:1)", "cell": {"name": "cell 2, site 74", "atoms_with_no_defect": "In54 Ga18 O108", "side_Å": 13.36, "film's_density_g/cm³": 6.51}, "charge": "0", "metals_about_the_vacant_site_in_the_perfect_film": "In4", "atoms_within_4_Å_of_the_defect_or_described_below,_by_their_numbers_in_this_cell,_xyz_in_Å": "the vacant site: 0.00 0.00 0.00; In 7: 0.52 -1.69 0.36; O 178: -1.40 1.13 1.00; In 39: 1.04 -0.04 -1.92; In 11: 0.45 0.90 2.08; In 21: -1.87 1.16 -1.02; O 101: 1.67 -0.93 2.01; O 121: -0.94 0.32 -2.69; O 156: 2.40 1.35 1.17; O 164: 1.67 2.02 -1.76; O 89: -0.87 -2.45 1.80; O 74: 2.93 -0.88 -1.19; O 161: -0.92 3.27 -0.80; Ga 57: 2.62 2.48 -0.23; O 110: 1.31 -3.32 -0.64; O 134: -3.60 -0.03 -0.72; O 124: -0.44 -0.21 3.67; In 29: -1.51 3.29 1.26; O 131: 0.00 2.82 2.67; Ga 69: -1.64 -1.54 3.19", "about_this_form": ["In r²SCAN this form's highest filled level lies 0.3 to 0.7 eV under the conduction edge. "], "atoms": [{"line": "O 1s of atom 110", "is": "the most changed O within 4 Å", "neighbours_(and_how_many_O_each_metal_has)": "In at 2.04 Å (6 O), In at 2.06 Å (5 O), In at 2.07 Å (3 O)", "from_the_defect_Å": 3.63, "in_the_perfect_film": "In at 2.01 Å (4 O), In at 2.08 Å (6 O), In at 2.11 Å (5 O)", "moved_from_there_Å": 0.13, "initial-state_shift_in_r²SCAN_eV": -0.43, "of_which_the_change_from_the_perfect_film_eV": -0.5, "shift_with_the_hole_eV": {"r²SCAN": -0.54, "LAK": -0.61, "HSE06": -0.57}}, {"line": "In 3d of atom 7", "is": "a metal with a share of the trapped electrons", "neighbours": "O at 2.07, 2.14 and 2.15 Å; nearest metal In at 2.87 Å", "from_the_defect_Å": 1.81, "in_the_perfect_film": "O at 2.01, 2.06, 2.11 and 2.18 Å; nearest metal In at 3.07 Å", "moved_from_there_Å": 0.43, "s_electrons_gained_in_r²SCAN": 0.12, "initial-state_shift_in_r²SCAN_eV": 0.33, "of_which_the_change_from_the_perfect_film_eV": -0.21, "shift_with_the_hole_eV": {"r²SCAN": -0.32, "LAK": -0.36, "HSE06": -0.34}}, {"line": "In 3d of atom 39", "is": "a metal with a share of the trapped electrons", "neighbours": "O at 2.07, 2.15, 2.16 and 2.19 Å; nearest metal In at 2.87 Å", "from_the_defect_Å": 2.19, "in_the_perfect_film": "O at 2.08, 2.10, 2.11, 2.15 and 2.22 Å; nearest metal In at 3.18 Å", "moved_from_there_Å": 0.28, "s_electrons_gained_in_r²SCAN": 0.08, "initial-state_shift_in_r²SCAN_eV": 0.26, "of_which_the_change_from_the_perfect_film_eV": 0.16, "shift_with_the_hole_eV": {"r²SCAN": -0.27, "LAK": -0.32, "HSE06": -0.31}}], "other_atoms_within_4_Å": {"columns": "the atom (and its neighbours), its distance from the defect in Å, its initial-state shift in r²SCAN, and the change in that from the perfect film, in eV", "rows": ["O 178 (In3, was In4) 2.05 -0.03 0.27", "In 11 (5 O) 2.31 0.26 -0.14", "In 21 (5 O, was 6 O) 2.42 0.34 0.30", "O 101 (In3Ga) 2.77 -0.12 -0.33", "O 121 (In4) 2.87 0.32 0.15", "O 156 (InGa2) 2.99 0.23 0.10", "O 164 (InGa2) 3.15 0.43 0.36", "O 89 (In2Ga) 3.16 0.07 -0.14", "O 74 (In2Ga) 3.28 0.10 -0.32", "O 161 (In4) 3.49 -0.17 -0.06", "Ga 57 (4 O, was 5 O) 3.62 0.38 0.18", "O 134 (In2Ga) 3.67 0.40 0.46", "O 124 (In3Ga) 3.70 0.21 -0.08", "In 29 (6 O) 3.83 -0.23 0.36", "O 131 (In3) 3.88 -0.44 -0.22", "Ga 69 (4 O) 3.91 -0.14 -0.06"]}, "initial-state_shifts_in_r²SCAN_of_the_cell's_107_O": {"mean_change_from_the_perfect_film_of_the_12_within_4_Å_eV": -0.03, "greatest_eV": {"here": 1.0, "at_the_same_sites_in_the_perfect_film": 0.83}, "number_over_+0.8_eV": {"here": 1, "at_the_same_sites_in_the_perfect_film": 1}}, "mean_seconds_for_one_hole_on_16_vCPUs,_with_the_last_two_starting_from_r²SCAN's_orbitals": {"the start in PBEsol": 273, "r²SCAN": 412, "LAK": 608, "HSE06": 2536}, "run_times": ["r²SCAN ground state, with core levels and field gradients, in VASP, 2 runs (179 to 180 atoms): 691 to 739 s each on 16 vCPUs (AMD EPYC, Intel Xeon).", "single points with a core hole in r²SCAN, then LAK, then HSE06, in VASP, 3 runs (179 atoms): 2,859 to 5,018 s each on 16 vCPUs (AMD EPYC, Intel Xeon).", "LAK ground state, with core levels and field gradients, in VASP (179 atoms): 1,090 s on 16 vCPUs (AMD EPYC).", "HSE06 ground state, with core levels and field gradients, in VASP (179 atoms): 3,194 s on 16 vCPUs (AMD EPYC)."]}